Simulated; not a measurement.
{"material": "Hf0.5Zr0.5O2 with La on 3.12% of the cation sites, Al on 3.12% of the cation sites and compensating vacancies on 1.56% of the O sites, stress-free", "series": ["Fluorite oxides with 1 La on cation sites, 1 Al on cation sites and 1 anion vacancy, in a cell of 32 formula units, stress-free: the host changes", "Hf0.5Zr0.5O2 with 1 La on cation sites, 1 X on cation sites and 1 anion vacancy, in a cell of 32 formula units, stress-free: the element X changes", "Hf0.5Zr0.5O2 with n La on cation sites, n Al on cation sites and n anion vacancies, in a cell of 32 formula units, stress-free: the number n changes"], "method": "Plane-wave PAW DFT in our DFT code, with static nuclei, in a neutral periodic cell of 32 formula units, Hf15Zr15LaAlO63. Structures were searched with the learned potential PET-MAD, which also proposed the steps, and relaxed on r²SCAN+rVV10's forces at the k-point (¼, ¼, ¼). Values in r²SCAN, PBEsol and LDA are each relaxed again in that functional, on its own lattice, and HSE06's are single points on the r²SCAN+rVV10 structures. Energies, gaps and charges are taken on four k-points that include Γ, after a search for lower electronic states, which also tries spin in the main method, and in the others if the gap is narrow. A gap is between the last filled and the first empty level there, a defect's included. The smooth cutoff is centred at 570 eV, or 510 eV in HSE06. The cell's edges are free and its angles held, but for the monoclinic phase's own. The polar phase's long axis is a, its polar and spacer layers alternate along b, and its polar axis is c. Space groups are those of the pure oxides. Each phase was tested for a plateau by relaxing its atoms further, towards 0.001 eV/Å, and then its cell if they moved, and any fall of over 0.5 meV per formula unit was kept. The cations are in one fixed quasi-random arrangement. Coordinations are Hoppe's effective ones, with their weighted bond lengths. PET-MAD tried each compensating vacancy or guest anion on each site in turn, separately in each stress-free phase. The search for the tetragonal phase leans against forms in which Hf and Zr lose their eighth bond, and of two searches for a sevenfold phase, one that keeps it whole is preferred to one that half collapses. Two cells' levels are lined up by the mean electrostatic potential at their O atoms. There is no vibrational, surface or interface energy.", "known_errors": ["The checks against measurements give mean differences, for r²SCAN+rVV10 unless another method is named. Our marks were set beforehand. A value's is in brackets, and changes between compositions or stresses have to be within 50% of their size, with 80% going the right way.", "The polar phase's lattice constants, against measured ones of HfO2 with Ce, Y or Zr and of ZrO2: 0.6% off on 16 values (mark 1%). This met our marks.", "The HSE06 gap, against a film of Hf0.5Zr0.5O2: 6% too high on 1 value (mark 10%). This met our marks.", "The tetragonal phase's energy over the monoclinic's at 0 K, against the heats of that change in hot HfO2 and ZrO2: 28% too high on 2 values (mark 30%); the change is 98% off. This missed our marks.", "Whether the dopants with which one lab found a high remanent polarisation (Y, La, Sr, Ba, Nd, Sm and Er) favour polar over monoclinic HfO2, at 6.25%, more than those with a low one (Al, Ga, In, Mg, Co and Ni): 42 of 42 pairs go the right way. This met our marks. The order within either group wasn't tested.", "Which way HfO2's phases move with more Y, Sr, Ba, Mg or Ce, against experiment: 5 of 6 go the right way. This met our marks. The wrong one is Mg's.", "Other dopants weren't checked, nor the effects of vacancies or strain.", "VASP's r²SCAN+rVV10 differs by 6% on 23 energies (of 36 meV per formula unit on average).", "In undoped crystals, on 33 energies (of 47 meV per formula unit on average), the differences from the RPA are 6% for r²SCAN+rVV10, 33% for r²SCAN, 13% for PBEsol, 35% for LDA and 50% for HSE06.", "A doped cell's stress-free phases are searched twice, the second time harder. So a lower form may remain.", "Another quasi-random arrangement of the dopants changed 84 energies between phases by 24% on average, and 28 meV per formula unit at most."], "doubts": ["Some of these results are doubtful; see the notes after them."], "energy_over_the_polar_phase_meV_per_formula_unit": {"monoclinic (P2₁/c)": {"r²SCAN+rVV10": -20.9, "r²SCAN": -38.4, "PBEsol": -38.5, "LDA": -25.0, "HSE06": -50.8, "methods_agree_on_the_sign": "yes"}, "antipolar orthorhombic (Pbca)": {"r²SCAN+rVV10": -18.1, "r²SCAN": -14.2, "PBEsol": -16.0, "LDA": -18.5, "HSE06": -12.2, "methods_agree_on_the_sign": "yes"}, "tetragonal (P4₂/nmc)": {"r²SCAN+rVV10": 4.3, "r²SCAN": 6.5, "PBEsol": 1.8, "LDA": -6.1, "HSE06": 0.2, "methods_agree_on_the_sign": "no"}}, "lowest_of_these": {"r²SCAN+rVV10": "monoclinic", "r²SCAN": "monoclinic", "PBEsol": "monoclinic", "LDA": "monoclinic", "HSE06": "monoclinic"}, "r²SCAN+rVV10_over_the_polar_phase_in_two_other_quasi_random_arrangements_searched_once_meV_per_formula_unit": [{"monoclinic": -8.4, "antipolar": -15.9, "tetragonal": 21.7}, {"monoclinic": -28.2, "antipolar": -13.6, "tetragonal": -2.2}], "changes": {"from": "Hf0.5Zr0.5O2, stress-free", "the monoclinic (P2₁/c) phase's energy over the polar phase's, in meV per formula unit": {"r²SCAN+rVV10": 18.0, "r²SCAN": 17.3, "PBEsol": 17.9, "LDA": 19.2, "HSE06": 14.8, "methods_agree_on_the_sign": "yes"}, "the antipolar orthorhombic (Pbca) phase's energy over the polar phase's, in meV per formula unit": {"r²SCAN+rVV10": -1.3, "r²SCAN": -1.2, "PBEsol": -2.0, "LDA": -2.6, "HSE06": -1.7, "methods_agree_on_the_sign": "too close to tell"}, "the tetragonal (P4₂/nmc) phase's energy over the polar phase's, in meV per formula unit": {"r²SCAN+rVV10": -49.6, "r²SCAN": -49.9, "PBEsol": -48.7, "LDA": -45.3, "HSE06": -54.0, "methods_agree_on_the_sign": "yes"}, "the polar phase's gap, in eV": {"r²SCAN+rVV10": -0.59, "r²SCAN": -0.58, "PBEsol": -0.52, "LDA": -0.55, "HSE06": -0.65, "methods_agree_on_the_sign": "yes"}, "the polar phase's last filled and first empty levels, in eV": {"HSE06": [0.04, -0.61]}}, "phases": {"polar orthorhombic (Pca2₁)": {"search": "PET-MAD relaxed 91 starts, of which 91 kept this phase, and r²SCAN+rVV10 refined 12.", "r²SCAN+rVV10": {"a_b_c_A": [5.25, 5.027, 5.081], "volume_per_cation_site_A3": 33.52, "by_element": {"La": {"coordination": 6.4, "bond_A": 2.414, "bader_charge_e": 2.12}, "Hf": {"coordination": 6.7, "bond_A": 2.128, "bader_charge_e": 2.73}, "Zr": {"coordination": 6.7, "bond_A": 2.143, "bader_charge_e": 2.69}, "Al": {"coordination": 4.7, "bond_A": 1.903, "bader_charge_e": 2.59}, "O": {"coordination": 3.3, "bond_A": 2.128, "bader_charge_e": -1.36}}, "mean_anion_shifts_from_fluorite_A": {"tetragonal_along_a": 0.34, "polar_along_c": 0.277, "antipolar_along_c": 0.308}, "rms_shift_from_the_pure_phase_A": 0.16}, "r²SCAN": {"a_b_c_A": [5.265, 5.041, 5.098]}, "PBEsol": {"a_b_c_A": [5.241, 5.024, 5.075]}, "LDA": {"a_b_c_A": [5.197, 4.985, 5.03]}, "gap_eV": {"r²SCAN+rVV10": 3.99, "r²SCAN": 4.0, "PBEsol": 3.51, "LDA": 3.5, "HSE06": 5.07}, "lowest_sites_found": [{"what": "anion vacancy", "bonded_sites": ["Hf", "La", "Zr"], "nearest_dopant_A": 2.0}]}, "monoclinic (P2₁/c)": {"search": "PET-MAD relaxed 91 starts, of which 91 kept this phase, and r²SCAN+rVV10 refined 16.", "r²SCAN+rVV10": {"a_b_c_A": [5.298, 5.117, 5.188], "angles_deg": [90.0, 90.0, 98.8], "volume_per_cation_site_A3": 34.76, "by_element": {"La": {"coordination": 5.9, "bond_A": 2.367, "bader_charge_e": 2.13}, "Hf": {"coordination": 6.6, "bond_A": 2.121, "bader_charge_e": 2.72}, "Zr": {"coordination": 6.6, "bond_A": 2.137, "bader_charge_e": 2.68}, "Al": {"coordination": 5.5, "bond_A": 1.963, "bader_charge_e": 2.6}, "O": {"coordination": 3.4, "bond_A": 2.128, "bader_charge_e": -1.36}}}, "r²SCAN": {"a_b_c_A": [5.327, 5.138, 5.189], "angles_deg": [90.0, 90.0, 98.9]}, "PBEsol": {"a_b_c_A": [5.298, 5.117, 5.18], "angles_deg": [90.0, 90.0, 99.1]}, "LDA": {"a_b_c_A": [5.242, 5.072, 5.147], "angles_deg": [90.0, 90.0, 99.0]}, "gap_eV": {"r²SCAN+rVV10": 3.92, "r²SCAN": 3.99, "PBEsol": 3.46, "LDA": 3.41, "HSE06": 4.97}, "last_filled_and_first_empty_levels'_shifts_from_the_polar_phase_eV": {"HSE06": [0.05, -0.05]}, "lowest_sites_found": [{"what": "anion vacancy", "bonded_sites": ["Hf", "La", "Zr"], "nearest_dopant_A": 2.1}]}, "antipolar orthorhombic (Pbca)": {"search": "PET-MAD relaxed 91 starts, of which 91 kept this phase, and r²SCAN+rVV10 refined 6.", "r²SCAN+rVV10": {"a_b_c_A": [5.233, 5.012, 5.074], "volume_per_cation_site_A3": 33.27, "by_element": {"La": {"coordination": 6.5, "bond_A": 2.428, "bader_charge_e": 2.13}, "Hf": {"coordination": 6.7, "bond_A": 2.126, "bader_charge_e": 2.72}, "Zr": {"coordination": 6.8, "bond_A": 2.148, "bader_charge_e": 2.69}, "Al": {"coordination": 5.6, "bond_A": 1.964, "bader_charge_e": 2.59}, "O": {"coordination": 3.4, "bond_A": 2.131, "bader_charge_e": -1.36}}}, "r²SCAN": {"a_b_c_A": [5.244, 5.026, 5.088]}, "PBEsol": {"a_b_c_A": [5.227, 5.007, 5.067]}, "LDA": {"a_b_c_A": [5.187, 4.967, 5.024]}, "gap_eV": {"r²SCAN+rVV10": 4.23, "r²SCAN": 4.25, "PBEsol": 3.74, "LDA": 3.74, "HSE06": 5.33}, "last_filled_and_first_empty_levels'_shifts_from_the_polar_phase_eV": {"HSE06": [-0.05, 0.21]}, "lowest_sites_found": [{"what": "anion vacancy", "bonded_sites": ["Hf", "Hf", "La"], "nearest_dopant_A": 2.0}]}, "tetragonal (P4₂/nmc)": {"search": "PET-MAD relaxed 99 starts, of which 99 kept this phase, and r²SCAN+rVV10 refined 18.", "r²SCAN+rVV10": {"a_b_c_A": [5.13, 5.105, 5.089], "volume_per_cation_site_A3": 33.31, "by_element": {"La": {"coordination": 8.9, "bond_A": 2.517, "bader_charge_e": 2.17}, "Hf": {"coordination": 6.8, "bond_A": 2.143, "bader_charge_e": 2.74}, "Zr": {"coordination": 6.5, "bond_A": 2.139, "bader_charge_e": 2.69}, "Al": {"coordination": 4.2, "bond_A": 1.841, "bader_charge_e": 2.59}, "O": {"coordination": 3.3, "bond_A": 2.132, "bader_charge_e": -1.37}}, "rms_shift_from_the_pure_phase_A": 0.38, "share_of_Hf_and_Zr_with_eight_bonds_of_those_that_vacancies_allow": 0.57}, "r²SCAN": {"a_b_c_A": [5.143, 5.122, 5.101]}, "PBEsol": {"a_b_c_A": [5.118, 5.103, 5.083]}, "LDA": {"a_b_c_A": [5.072, 5.055, 5.04]}, "gap_eV": {"r²SCAN+rVV10": 4.5, "r²SCAN": 4.45, "PBEsol": 3.92, "LDA": 4.01, "HSE06": 5.66}, "last_filled_and_first_empty_levels'_shifts_from_the_polar_phase_eV": {"HSE06": [-0.06, 0.54]}, "lowest_sites_found": [{"what": "anion vacancy", "bonded_sites": ["Hf", "Hf", "Hf", "La"], "nearest_dopant_A": 2.4}]}, "non-polar orthorhombic (Pbcn)": {"search": "PET-MAD relaxed 123 starts, of which 105 kept this phase, and r²SCAN+rVV10 refined 8.", "not_found": "In r²SCAN+rVV10 it relaxed to a structure nearer to the polar phase. It ended 0.16 Å rms from the pure polar phase, with 0 atoms over 0.7 Å from its sites, and 8% of the way to another variant of it. That end lies at +0.0 meV per formula unit from the polar phase."}}, "r²SCAN+rVV10_structure_of_the_polar_phase": {"cell_A": [[10.5, 0.0, 0.0], [0.0, 10.054, 0.0], [0.0, 0.0, 10.162]], "fractional_positions": {"La": "0.0037 0.9862 0.0040", "Hf": "0.0190 0.0109 0.4971; 0.9863 0.2441 0.7506; 0.0182 0.5077 0.4924; 0.9852 0.7401 0.2552; 0.2686 0.2380 0.5035; 0.2708 0.7383 0.4906; 0.4805 0.2481 0.2516; 0.4844 0.2418 0.7509; 0.5096 0.5098 0.9999; 0.5170 0.5080 0.4983; 0.4786 0.7379 0.2471; 0.7362 0.0136 0.7459; 0.7671 0.2485 0.9995; 0.7686 0.2409 0.4991; 0.7479 0.7362 0.0090", "Zr": "0.9906 0.2496 0.2484; 0.0207 0.5211 0.0044; 0.9894 0.7342 0.7258; 0.2349 0.0121 0.2550; 0.2370 0.0101 0.7504; 0.2625 0.2470 0.0017; 0.2343 0.5091 0.7445; 0.2693 0.7398 0.9977; 0.5160 0.0136 0.0010; 0.5187 0.0098 0.4971; 0.4840 0.7428 0.7458; 0.7360 0.0163 0.2450; 0.7329 0.5081 0.2516; 0.7344 0.5076 0.7520; 0.7634 0.7434 0.5017", "Al": "0.2341 0.4854 0.2829", "O": "0.1347 0.1495 0.1293; 0.1212 0.1518 0.3793; 0.1330 0.1445 0.6245; 0.1224 0.1585 0.8725; 0.0791 0.4308 0.1884; 0.1866 0.4086 0.4383; 0.0655 0.4136 0.6765; 0.1857 0.4212 0.9338; 0.1027 0.6940 0.0998; 0.1273 0.6358 0.3585; 0.1331 0.6460 0.6100; 0.1174 0.6485 0.8606; 0.0624 0.9233 0.2276; 0.1910 0.9153 0.4481; 0.0599 0.9169 0.6964; 0.1969 0.9107 0.9279; 0.3855 0.1124 0.1259; 0.3706 0.1054 0.3774; 0.3866 0.1054 0.6260; 0.3685 0.1088 0.8760; 0.3159 0.3501 0.1951; 0.4371 0.3364 0.4378; 0.3163 0.3372 0.6844; 0.4346 0.3406 0.9316; 0.3829 0.6130 0.1166; 0.3656 0.5937 0.3645; 0.3825 0.6050 0.6173; 0.3685 0.6053 0.8682; 0.3178 0.8446 0.1810; 0.4368 0.8360 0.4279; 0.3164 0.8374 0.6780; 0.4440 0.8424 0.9276; 0.6330 0.1504 0.1233; 0.6202 0.1474 0.3724; 0.6340 0.1479 0.6228; 0.6167 0.1452 0.8737; 0.5669 0.4111 0.1794; 0.6846 0.4105 0.4327; 0.5667 0.4132 0.6842; 0.6848 0.4183 0.9339; 0.6259 0.6442 0.1292; 0.6148 0.6462 0.3761; 0.6337 0.6438 0.6268; 0.6139 0.6457 0.8776; 0.5745 0.9055 0.1749; 0.6888 0.9121 0.4254; 0.5709 0.9115 0.6772; 0.7079 0.9144 0.9287; 0.8775 0.1220 0.1282; 0.8723 0.1053 0.3746; 0.8853 0.1065 0.6225; 0.8609 0.1218 0.8679; 0.8230 0.3483 0.1784; 0.9336 0.3416 0.4290; 0.8149 0.3403 0.6785; 0.9305 0.3583 0.9241; 0.8714 0.6064 0.1260; 0.8683 0.6087 0.3749; 0.8817 0.5974 0.6217; 0.8728 0.6495 0.8785; 0.8335 0.8525 0.1591; 0.9411 0.8313 0.4479; 0.8181 0.8412 0.6832"}}, "notes_on_the_results": {"doubts": ["The cell that is listed as tetragonal is so only on average. It has distorted with the cell's own period, and only 57% of the Hf and Zr that could have eight bonds keep them. An undistorted tetragonal phase would lie higher."]}, "run_times": ["one phase's search with PET-MAD, and its r²SCAN+rVV10 relaxations in our DFT code, 20 runs (95 atoms): 355 to 2,143 s each on 8 vCPUs (AMD EPYC, Intel Xeon).", "tighter r²SCAN+rVV10 relaxations of the phases in our DFT code, 12 runs (95 atoms): 56 to 267 s each on 8 vCPUs (AMD EPYC, Intel Xeon).", "r²SCAN+rVV10 single points in our DFT code, with a search for lower electronic states and Bader charges (95 atoms): 1,773 s on 8 vCPUs (AMD EPYC).", "the phases, bands and saddle relaxed again in r²SCAN, in our DFT code, with steps from PET-MAD (95 atoms): 6,996 s on 8 vCPUs (Intel Xeon).", "tighter r²SCAN relaxations of the phases in our DFT code (95 atoms): 292 s on 8 vCPUs (Intel Xeon).", "r²SCAN single points in our DFT code, with a search for lower electronic states (95 atoms): 933 s on 8 vCPUs (Intel Xeon).", "the phases, bands and saddle relaxed again in PBEsol, in our DFT code, with steps from PET-MAD (95 atoms): 2,916 s on 8 vCPUs (Intel Xeon).", "tighter PBEsol relaxations of the phases in our DFT code (95 atoms): 236 s on 8 vCPUs (Intel Xeon).", "PBEsol single points in our DFT code, with a search for lower electronic states (95 atoms): 155 s on 8 vCPUs (Intel Xeon).", "the phases, bands and saddle relaxed again in LDA, in our DFT code, with steps from PET-MAD (95 atoms): 4,561 s on 8 vCPUs (Intel Xeon).", "tighter LDA relaxations of the phases in our DFT code (95 atoms): 183 s on 8 vCPUs (Intel Xeon).", "LDA single points in our DFT code, with a search for lower electronic states (95 atoms): 336 s on 8 vCPUs (Intel Xeon).", "HSE06 single points in our DFT code, with a search for lower electronic states (95 atoms): 2,666 s on 16 vCPUs (AMD EPYC).", "r²SCAN+rVV10 single points in our DFT code, with a search for lower electronic states, 3 runs (95 atoms): 189 to 478 s each on 8 vCPUs (Intel Xeon).", "HSE06 single points in our DFT code, with a search for lower electronic states, 2 runs (95 atoms): 14 to 86 s each on one H100."]}